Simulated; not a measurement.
{"formula": "Hf2SnC", "space_group": "P6_3/mmc", "property": "electron–phonon coupling and superconductivity", "method": {"name": "Harmonic phonons and their coupling to the electrons by linear response in r²SCAN, without spin–orbit coupling, and then the isotropic Eliashberg equations, with an assumed μ* of 0.13, the conventional value (arXiv:cond-mat/9604124), which we take at the phonons' root mean square energy", "program": "dft", "known_error": "In our tests on 39 superconductors it gave 0.3 to 5.5 times the measured transition temperature, and typically 1.3 times, on 20 its λ was typically 1.5 times the value inferred from experiment, and a few metals that hardly superconduct, or don't, got transitions of up to 12 K."}, "notes": ["The mesh of phonons stands for a supercell 13 Å wide. The electrons' smearing of 0.4 eV, with which the phonons were calculated, can hide a weak charge-density wave. For the sums over the Fermi surface, the phonons and their coupling were interpolated onto a much denser mesh.", "Our own script gets the gap at 0 K, which is Δ and not 2Δ, from the isotropic transition by Mitrović's fit, the coherence length from that gap, and the penetration depth from λ and the plasma energy, as means over directions for a crystal without defects."], "caution": "Some of these results are doubtful; see the notes after them.", "values": {"electron_phonon_coupling_lambda": 0.41, "lambda_by_the_element_that_moves": {"Hf": 0.23, "Sn": 0.13, "C": 0.05}, "three_lowest_branches_share_of_lambda_percent": 20, "most_strongly_coupled_share_of_the_zone_that_gives_half_of_lambda_percent": 37, "superconducting_temperature_K": 0.42, "superconducting_temperature_at_other_mu_star_K": {"0.10": 0.9, "0.16": 0.16}, "superconducting_temperature_anisotropic_K": 0.69, "superconducting_temperature_by_mcmillans_formula_K": 0.48, "superconducting_temperature_by_allen_and_dynes_formula_K": 0.49, "superconducting_gap_meV": 0.063, "london_penetration_depth_nm": 44, "coherence_length_nm": 1600, "sommerfeld_coefficient_with_phonon_enhancement_mJ_per_K2_per_mol_of_formula_units": 5.2, "states_of_both_spins_at_fermi_level_per_eV_per_atom": 0.39, "plasma_energy_eV": 5.3, "root_mean_square_fermi_speed_1e6_m_per_s": 0.69, "coupling_weighted_logarithmic_mean_phonon_energy_meV": 18, "coupling_weighted_root_mean_square_phonon_energy_meV": 29, "lambda_times_mean_square_phonon_energy_meV2": 340, "phonon_energy_below_which_half_of_lambda_lies_meV": 16, "highest_phonon_energy_meV": 75}, "structure": {"cell": {"a": 3.329, "c": 14.432}, "sites": [["Hf", "4f", "1/3", "2/3", 0.585], ["Sn", "2c", "1/3", "2/3", 0.25], ["C", "2a", 0, 0, 0]], "relaxed_in": "r²SCAN", "starting_structure": "a calculated one from the Materials Project"}, "ground_state": {"method": "r²SCAN", "program": "dft", "energy_above_hull_meV_per_atom": 0, "magnetic_order": "none"}, "notes_on_the_results": {"notes": ["The anisotropic transition temperature is from equations that let the gap vary over the Fermi surface, and follow the density of states away from the Fermi level. At a quarter of that temperature, the middle 90% of the states at the Fermi level have gaps of 0.038 to 0.133 meV, a spread of 114% of their mean. With a transition under 1 K, that spread is unsure, and isn't among the values.", "With an eighth of the points on the mesh for the Fermi surface, λ comes out 10% higher, and the transition 0.3 K higher. That is usually mostly the coarser mesh's own error, and no error bar. The full mesh's density of states is within 3% of the converged one. The phonons' own mesh wasn't refined. At q = (0, 0, 0.5) and q = (0.5, 0, 0.5) in the reciprocal axes of the cell that is given, where a distortion would double the primitive cell, the phonons are merely interpolated, so an instability there could be missed."]}, "run_times": {"this_property": ["r²SCAN single point, 2 runs (8 atoms): 6 s (98 k-points) and 17 s (900 k-points) on 4 vCPUs.", "r²SCAN relaxation, 2 runs (8 atoms): 17 s (363 k-points, 6 steps) and 27 s (900 k-points, 5 steps) on 4 vCPUs.", "r²SCAN DFPT electron–phonon coupling with its ground state, Boltzmann resistivity and Eliashberg equations (8 atoms, 128 k-points, 16-point q-mesh, 3,456-point fine k- and q-mesh): 64 min on 60 vCPUs (Intel Xeon).", "Together these used 64 vCPU-hours."]}}